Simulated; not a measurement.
{"formula": "PtAu2Sb6", "space_group": "P-31m", "property": "Mössbauer parameters", "of": {"nucleus": "197Au"}, "method": {"name": "r²SCAN+rVV10", "program": "dft", "known_error": "Those of linear gold(I) were 11 to 38% too small, and those of square-planar gold(III) up to 1.9 mm/s off, most of all where the measured one is near zero."}, "notes": ["Spin–orbit coupling is left out, which can move the gradients at and beside Pt, Au and Sb. In our tests it moved some heavy elements' by next to nothing, and Bi's in Bi₂Se₃ by over half.", "The line was fitted to shifts from −1.47 to +2.45 mm/s, so one outside that range may be further off."], "values": {"sites": {"Au": {"isomer_shift_mm_per_s": null, "quadrupole_splitting_mm_per_s": -0.14, "Vzz_1e21_V_per_m2": -1.3, "asymmetry": 0, "Vzz_axis": "along c"}}}, "structure": {"cell": {"a": 6.958, "c": 5.456}, "sites": [["Pt", "1a", 0, 0, 0], ["Au", "2d", "1/3", "2/3", 0.5], ["Sb", "6k", 0.3568, 0, 0.2047]], "relaxed_in": "r²SCAN+rVV10", "starting_structure": "a calculated one from the Alexandria database"}, "ground_state": {"method": "r²SCAN+rVV10", "program": "dft", "energy_above_hull_meV_per_atom": 112, "magnetic_order": "none"}, "notes_on_the_results": {"notes": ["The parameters are for atoms at rest. Velocities are for the γ ray of 77.3 keV. The splitting has the sign of eQVzz, for the ground level's tabulated quadrupole moment Q of +547 mb (Stone, IAEA, INDC(NDS)-0833, 2021).", "At Au the isomer shift comes out as +2.89 mm/s.", "At Au, a coarser mesh of k-points changes the quadrupole splitting by 0.02 mm/s.", "By Löwdin's projections in the DFT code, Au's d orbitals hold 9.54 electrons, and dxy + dx²−y² − (dxz + dyz)/2 − dz² is +0.01, with z along the axis of Vzz. These counts move charge from anions to cations, so they compare only between sites with like neighbours, and to about 0.03 electron. A positive imbalance makes Vzz more positive, but uneven p orbitals, which aren't counted, often outweigh it.", "The isomer shift is against a source in Pt, from the density at the nucleus by a straight line that is fitted to the measured shifts of 12 sites. It misses those by nearly a fifth of their range, so the shift isn't given as a value."]}, "run_times": {"this_property": ["r²SCAN+rVV10 single point with electric field gradients (9 atoms, 2,160 k-points): 2.6 min on 4 vCPUs (Intel Xeon).", "r²SCAN+rVV10 single point with electric field gradients on a coarser k-mesh as a check (9 atoms, 972 k-points): 86 s on 4 vCPUs (Intel Xeon).", "r²SCAN+rVV10 single point (9 atoms, 441 k-points): 33 s on 4 vCPUs (AMD EPYC).", "Together these used 18 vCPU-minutes."]}}